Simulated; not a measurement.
{"formula": "SrRuSn2", "space_group": "P2_1/m", "property": "Mössbauer parameters", "of": {"nucleus": "99Ru"}, "method": {"name": "r²SCAN", "program": "dft", "known_error": "In our tests its isomer shifts missed 11 measured ones by 0.06 mm/s on average, of a range of 1.9."}, "notes": ["The parameters are for atoms at rest. Velocities are for the γ ray of 89.4 keV. The coupling is eQVzz, for the excited level's tabulated quadrupole moment Q of +231 mb (Stone, IAEA, INDC(NDS)-0833, 2021).", "The isomer shift is against Ru metal, from the density at the nucleus by a straight line that is fitted to the measured shifts of 11 sites. Four of those are complex ions, which we calculated in salts of our own choice. We haven't compared this nucleus's calculated couplings with measured ones.", "Spin–orbit coupling is left out, which can move the gradients at and beside Sn. In our tests it moved some heavy elements' by next to nothing, and Bi's in Bi₂Se₃ by over half."], "values": {"sites": {"Ru": {"isomer_shift_mm_per_s": -0.54, "quadrupole_coupling_mm_per_s": -0.23, "Vzz_1e21_V_per_m2": -2.95, "asymmetry": 0.57, "Vzz_axis": "at 37° to its shortest bond (to Sn)"}}}, "structure": {"cell": {"a": 4.988, "b": 4.77, "c": 9.051, "beta": 105.22}, "sites": [["Sr", "2e", 0.0845, 0.25, 0.2072], ["Ru", "2e", 0.2286, 0.25, 0.6043], ["Sn", "2e", 0.4502, 0.25, 0.8962], ["Sn", "2e", 0.6905, 0.25, 0.4977]], "relaxed_in": "r²SCAN", "starting_structure": "a calculated one from the Alexandria database"}, "ground_state": {"method": "r²SCAN", "program": "dft", "energy_above_hull_meV_per_atom": 50, "magnetic_order": "none"}, "notes_on_the_results": {"notes": ["By Löwdin's projections, Ru's d orbitals hold 7.66 electrons, and dxy + dx²−y² − (dxz + dyz)/2 − dz² is −0.11, with z along the axis of Vzz. These counts move charge from anions to cations, so they compare only between sites with like neighbours, and to about 0.03 electron. A positive imbalance makes Vzz more positive, but uneven p orbitals, which aren't counted, often outweigh it."]}, "run_times": {"this_property": ["r²SCAN single point with electric field gradients, 2 runs (8 atoms): 20 s (924 k-points) and 23 s (1,944 k-points) on 16 vCPUs (AMD EPYC).", "r²SCAN single point (8 atoms, 480 k-points): 13 s on 16 vCPUs (AMD EPYC).", "Together these used 15 vCPU-minutes."]}}